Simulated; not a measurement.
{"formula": "Rb3NaSi4", "space_group": "P2_1/c", "property": "relaxed structure and formation energy", "method": {"name": "r²SCAN", "program": "dft", "known_error": "On alloys and other crystals with few anions or none in our tests, it missed measured formation enthalpies by 0.05 eV per atom and volumes by 1.5% on average. Its competing phases and elements may have used any of our builds. Put on one zero, their energies agreed within 0.13 meV per atom in nine of ten, but about one magnetic run in fifty ended in another state."}, "notes": ["A learned potential took the relaxation's first steps, and DFT finished it. No distortion of lower symmetry was looked for, except any that an order of spins or orbitals brings, so the crystal may be unstable against one.", "The hull is built from a list of measured and predicted phases of these elements, in the same method. Most of those were relaxed by a learned potential and then loosely by DFT, which in a few left the potential's cell as it was.", "A label such as Rb1 counts that element's sites, in the structure's order.", "The formation energy is relative to bcc Rb, bcc Na and diamond Si.", "Our list of phases has no other structure of this formula, so none was compared.", "The gap in r²SCAN is typically 20 to 30% too narrow, by our tests."], "values": {"formation_energy_eV_per_atom": -0.124, "energy_above_hull_meV_per_atom": 0, "cohesive_energy_eV_per_atom": 2.87, "band_gap_eV": 1.45, "gap_is_direct": false, "least_direct_gap_eV": 1.66, "density_g_per_cm3": 2.44, "volume_Å3_per_atom": 33.38, "magnetic_order": "none", "dimensions_of_bonding": 3, "is_polar": false, "nearest_neighbours_Å": {"Si–Si": 2.39, "Na–Si": 3.05, "Rb–Si": 3.42}, "neighbours": {"Rb1": "7 Si at 3.44 to 4.04 Å, 2 Na at 3.74 and 4.11 Å and 5 Rb at 3.95 to 4.63 Å [1 more Si at 4.71 Å]", "Rb2": "7 Si at 3.54 to 3.84 Å, 1 Na at 3.66 Å and 5 Rb at 3.73 to 4.46 Å [1 more Si at 4.34 Å]", "Rb3": "6 Si at 3.42 to 3.84 Å, 3 Rb (1 at 3.73, 1 at 3.84 and 1 at 4.10 Å) and 1 Na at 3.99 Å", "Na": "5 Si at 3.05 to 3.23 Å and 5 Rb at 3.66 to 4.23 Å [1 more Si at 4.18 Å]", "Si1": "3 Si (1 at 2.39 and 2 at 2.41 Å), 1 Na at 3.11 Å and 4 Rb at 3.42 to 3.61 Å", "Si2 and Si3": "3 Si at 2.40 to 2.45 Å, 1 Na at 3.08 to 3.14 Å and 6 Rb at 3.56 to 3.94 Å", "Si4": "3 Si (1 at 2.39, 1 at 2.41 and 1 at 2.45 Å), 2 Na at 3.05 and 3.23 Å and 4 Rb at 3.50 to 4.04 Å [1 more Rb at 4.48 Å]"}, "lowest_mixture_of_other_formulas": [{"formula": "Rb7NaSi8", "space_group": "Pa-3", "share_of_atoms": 0.857, "formation_energy_eV_per_atom": -0.133, "structure_is_from": "the Materials Project"}, {"formula": "NaSi", "space_group": "C2/c", "share_of_atoms": 0.143, "formation_energy_eV_per_atom": -0.069, "structure_is_from": "the Materials Project"}], "energy_above_that_mixture_meV_per_atom": -1}, "structure": {"cell": {"a": 6.861, "b": 14.451, "c": 11.845, "beta": 114.56}, "sites": [["Rb", "4e", 0.134, 0.1423, 0.0697], ["Rb", "4e", 0.2785, 0.1148, 0.4718], ["Rb", "4e", 0.278, 0.5217, 0.2395], ["Na", "4e", 0.4256, 0.7184, 0.63], ["Si", "4e", 0.0809, 0.1912, 0.7628], ["Si", "4e", 0.1578, 0.6312, 0.9364], ["Si", "4e", 0.212, 0.5914, 0.7546], ["Si", "4e", 0.2762, 0.7498, 0.836]], "relaxed_in": "r²SCAN", "before_relaxation": {"source": "a guess, made by putting other elements into another crystal's structure, and relaxing or resizing it with learned potentials", "space_group": "P2_1/c", "cell": {"a": 6.849, "b": 14.499, "c": 11.842, "beta": 114.09}, "sites": [["Rb", "4e", 0.1287, 0.1417, 0.0664], ["Rb", "4e", 0.2766, 0.1133, 0.4726], ["Rb", "4e", 0.2768, 0.5216, 0.243], ["Na", "4e", 0.4298, 0.7197, 0.6298], ["Si", "4e", 0.0758, 0.1926, 0.7608], ["Si", "4e", 0.1594, 0.6317, 0.9366], ["Si", "4e", 0.2151, 0.5917, 0.7548], ["Si", "4e", 0.2827, 0.7489, 0.8374]]}}, "notes_on_the_results": {"notes": ["The relaxed crystal is itself among the listed phases, one built by analogy with a form of K₃NaSi₄.", "No moments survive from a start with parallel spins.", "The band gap is indirect, from the zone-boundary point k = (0.5, 0, 0) to a point near k = (0.05, 0, −0.26). The least direct gap lies at a point near k = (0.5, 0.17, 0). Here k is in the reciprocal axes of the conventional cell."]}, "run_times": {"relaxation_and_ground_state": ["The learned potential PET-MAD, first guess at the structure, which DFT may not use (32 atoms): 17 s on 4 vCPUs (AMD EPYC).", "r²SCAN single point, 2 runs (32 atoms): 25 s (40 k-points) and 26 s (12 k-points, spin-polarised) on 16 vCPUs (Intel Xeon).", "r²SCAN relaxation (32 atoms, 12 k-points, 5 steps): 15 s on 16 vCPUs (Intel Xeon).", "r²SCAN single point with band energies, 3 runs (32 atoms, 12 k-points): from 20 s (bands at 14 k-points) to 76 s (bands at 78 k-points) on 16 vCPUs (Intel Xeon), summing to 2.6 min.", "Together these used 61 vCPU-minutes."]}}